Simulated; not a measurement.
{"property": "hyperfine couplings of a paramagnetic defect, as ESR and ENDOR would see them", "host": "rutile GeO₂", "formula": "GeO2", "defect": "Al on a site of Ge next to Ga on a site of Ge", "symbol": "Al_Ge–Ga_Ge", "charge": -1, "spin_S": "1/2", "method": "Every coupling is calculated by DFT, and not measured, in the plane-wave PAW program VASP 6.6.1 (a patched build), with the tensors as in Szász, Hornos, Marsman and Gali (Phys. Rev. B 88, 075202). Each is under its method's name: the screened hybrid HSE06; DD-PBE0, an unscreened hybrid with a share of 1/ε∞ = 0.249 of exact exchange (with ε∞ from r²SCAN in our DFT code); the meta-GGA r²SCAN; or the GGA PBEsol. With less exact exchange a trapped carrier tends to spread further. The cell has 144 sites, on r²SCAN's lattice from our DFT code, with the Γ point alone, a cutoff of 405 eV and the PAW files Al_GW, Ga_d_GW, Ge_d_GW and O. The starting structure and the spin came from an earlier search over sites, shapes and spins, in r²SCAN and HSE06 in our DFT code. HSE06 relaxed it at that spin, aiming at forces under 0.05 eV/Å. Each method was then made self-consistent at that one structure and spin, from HSE06's orbitals. The contact term includes VASP's perturbative term for the core's polarisation at O, which VASP finds with a GGA's potential in every method. It leaves out the frozen core's polarisation at Al, Ga and Ge. The calculation is scalar-relativistic, with no spin–orbit coupling, and so has no g shift and no orbital term. It has no vibrations either. Nuclear spins, moments and abundances are from EasySpin's table, after Stone (IAEA INDC(NDS)-0658 and 0650).", "lab_check": "For nuclei other than transition-metal guests' own, the method passed its check against 73 measured couplings of 45 centres: HSE06's median error in a coupling's size was 7%, with 65 within 30%. DD-PBE0's was 7%, r²SCAN's 10% and PBEsol's 19%. HSE06's median error in 16 measured quadrupole couplings' sizes was 8%, and 58 of 71 centres had the point group of their source's model. Signs weren't checked, and many of the measured values were read from abstracts or from others' tables. Another 8 measured centres have no finished calculation.", "known_error": "In tests in HSE06 on a few centres, the largest coupling of the atom with the most spin changed by up to 7% in a cell twice as large (5 centres, in SiC, AlN, Si₃N₄ and HfO₂), by up to 3% with a higher cutoff and finer grids (9 centres), and by under 1% when relaxed further (10). In the first two of those tests, weaker couplings changed by up to 11% and 6%. All of those were at the Γ point. For five more centres in smaller cells of InGaZnO₄, In₂O₃ and ZnO, three of them at a mean-value point, the higher cutoff and finer grids changed none by over 4%. In narrower gaps the spin reaches further, and the errors are larger: for Se⁺ in Si, in PBEsol, 512 sites on a mesh changed the nearest Si's coupling by about 20%, and a weaker one by over a factor of two. Each PAW file was tested on a few small radicals or free ions, against all-electron X2C in PySCF in the same functional, with the coupling's operator by our own code. Each isotope below has VASP's error in a for the worst test with s-like spin, and for the worst with pure p or d spin, whose a comes from polarisation alone, where there was such a test. Those errors are percentages of the all-electron HSE06 value, and a positive one lies on the side away from zero. With p or d spin, much of r²SCAN's and PBEsol's difference from HSE06 in a is this error in the core's treatment, so b and the atoms' spins compare the functionals more fairly. The field gradients weren't tested in that way. Quadrupole couplings of B, Zn, Ga, Ge and In may be somewhat off. Searching 61 defects again, with three times the random moves, found a lower state at 7 of their 183 stable charges (4%).", "definitions": "Couplings are for H = S·A·I, with the state's whole spin S, and include the sign of the isotope's magnetic moment. The isotropic part a is the contact term. The axial part b is half of the dipolar principal value of largest size, so an axial tensor has a + 2b along its axis and a − b across it. At g = 2, 28.0 MHz splits a line by 1 mT. Vzz is the electric field gradient's principal value of largest size, and η is |Vxx − Vyy|/|Vzz|. In the methods other than HSE06, b and Vzz are from the principal values whose axes lie nearest to HSE06's. An atom's spin is the net spin, in electrons, of all the space that is nearer to it than to any other atom, so a vacancy's is shared among its neighbours. The parts by angular momentum are those within its PAW sphere, which misses much of a diffuse orbital and can take in some of a neighbour's. Places are in Å from the defect's middle. They and the axes are in the Cartesian frame of the primitive cell below. A small v is a vacancy.", "notes": ["The quadrupole coupling of Al may be somewhat too small, through its PAW file."], "structure_in_HSE06": {"in_words": "One Al lies on a 6-fold site of Ge, with 6 O at 1.84 to 1.98 Å. One Ga lies on a 6-fold site of Ge, with 6 O at 1.89 to 2.05 Å. Those two atoms are 3.63 Å apart.", "atoms_as_element_x_y_z_spin": ["Al -1.17 -1.17 -0.74 -0.01", "Ga 1.17 1.17 0.74 -0.01", "O -2.47 -2.47 -0.74 0.00", "O -0.22 -1.93 0.69 0.02", "O -1.93 -0.22 0.69 0.02", "O -1.94 -0.23 -2.17 0.03", "O -0.23 -1.94 -2.17 0.03", "O 2.01 2.01 2.22 0.00", "O 1.99 1.99 -0.80 0.00", "O 0.26 0.26 2.18 0.00", "O -0.27 2.49 0.68 0.01", "O 2.49 -0.27 0.68 0.01", "O 0.23 0.23 -0.81 0.83"]}, "spin_on_all_atoms_by_element": {"HSE06": {"Al": -0.01, "Ga": -0.01, "Ge": -0.01, "O": 1.03}, "DD-PBE0": {"Al": -0.01, "Ga": -0.01, "Ge": -0.01, "O": 1.03}, "r²SCAN": {"Al": -0.01, "Ga": -0.01, "Ge": -0.03, "O": 1.04}, "PBEsol": {"Al": -0.01, "Ga": 0.0, "Ge": -0.03, "O": 1.03}}, "isotopes": {"⁶⁹Ga": {"I": "3/2", "γ/2π_MHz/T": 10.248, "Q_barn": 0.171, "natural_abundance_percent": 60.108, "tests_on_radicals": {"with s-like spin": {"all_electron_a_in_HSE06_MHz": 1783, "VASP's_error_percent": {"HSE06": -1, "r²SCAN": -3, "PBEsol": 0}}, "with pure p spin": {"all_electron_a_in_HSE06_MHz": -310, "VASP's_error_percent": {"HSE06": 22, "r²SCAN": 31, "PBEsol": 5}}, "VASP's_error_in_b_in_HSE06_percent": -2}}, "²⁷Al": {"I": "5/2", "γ/2π_MHz/T": 11.103, "Q_barn": 0.1466, "natural_abundance_percent": 100.0, "tests_on_radicals": {"with s-like spin": {"all_electron_a_in_HSE06_MHz": 640, "VASP's_error_percent": {"HSE06": -1, "r²SCAN": -5, "PBEsol": 0}}, "with pure p spin": {"all_electron_a_in_HSE06_MHz": -118, "VASP's_error_percent": {"HSE06": 4, "r²SCAN": 11, "PBEsol": -4}}, "VASP's_error_in_b_in_HSE06_percent": 0}}, "¹⁷O": {"I": "5/2", "γ/2π_MHz/T": -5.774, "Q_barn": -0.0256, "natural_abundance_percent": 0.038, "tests_on_radicals": {"with s-like spin": {"all_electron_a_in_HSE06_MHz": -275, "VASP's_error_percent": {"HSE06": 3, "r²SCAN": 15, "PBEsol": 6}}, "with pure p spin": {"all_electron_a_in_HSE06_MHz": -58.8, "VASP's_error_percent": {"HSE06": 5, "r²SCAN": 69, "PBEsol": 19}}, "VASP's_error_in_b_in_HSE06_percent": 2}}, "⁷³Ge": {"I": "9/2", "γ/2π_MHz/T": -1.49, "Q_barn": -0.19, "natural_abundance_percent": 7.73, "tests_on_radicals": {"with s-like spin": {"all_electron_a_in_HSE06_MHz": -209, "VASP's_error_percent": {"HSE06": -3, "r²SCAN": -4, "PBEsol": 0}}, "with pure p spin": {"all_electron_a_in_HSE06_MHz": -60.2, "VASP's_error_percent": {"HSE06": -12, "r²SCAN": -18, "PBEsol": 1}}, "VASP's_error_in_b_in_HSE06_percent": -1}}}, "about_the_shells": "No symmetry was imposed on the runs. The approximate point group has those of the crystal's operations that keep the nearby atoms within 0.07 Å (0.2 Å in a flexible network, if its bonds match), and the main spins and their couplings within 15%, in HSE06 or on a mesh if one was run. Spins and tensors are averaged over it, since the supercell and its k-point often have less symmetry than the defect. Where they split like nuclei by more than that, the group found is too low. A shell is the nuclei of one element that lie about as far from the defect's middle and whose principal values match within about 5% of the largest, by symmetry or by chance. Its values are their mean, and its place, neighbours and axis are those of one of them. Only the defect's own atoms, those with the most spin and the most strongly coupled are given, and none that lies nearly as close to the defect's image in the next cell. The values are for one frozen structure, whose spin can be gathered on fewer atoms than ESR finds. A real centre that hops or tunnels between like distortions shows their average, and one on another of the host's sites may differ.", "approximate_point_group": "Cs", "shells": [{"nucleus": "⁶⁹Ga", "count": 1, "role": "the defect's own", "place_Å": "1.17 1.17 0.74", "from_the_nearest_atom_with_the_most_spin_Å": 2.05, "neighbours": "6 O at 1.89 to 2.05 Å", "spin_on_each_atom": {"HSE06": -0.006, "DD-PBE0": -0.005, "r²SCAN": -0.006, "PBEsol": -0.004}, "spin_in_its_sphere_in_HSE06": {"s": -0.002, "p": -0.005, "d": -0.001}, "isotropic_a_MHz": {"HSE06": -37.9, "DD-PBE0": -37.5, "r²SCAN": -40.3, "PBEsol": -35.9}, "axial_b_MHz": {"HSE06": -0.62, "DD-PBE0": -0.62, "r²SCAN": -0.75, "PBEsol": -0.46}, "principal_values_in_HSE06_MHz": [-39.2, -37.6, -37.0], "axis_of_b_in_HSE06": "0.61 0.61 0.50", "quadrupole_coupling_eQVzz/h_MHz": {"HSE06": -13.8, "DD-PBE0": -13.8, "r²SCAN": -12.7, "PBEsol": -12.7}, "η_in_HSE06": 0.59}, {"nucleus": "²⁷Al", "count": 1, "role": "the defect's own", "place_Å": "-1.17 -1.17 -0.74", "from_the_nearest_atom_with_the_most_spin_Å": 1.98, "neighbours": "6 O at 1.84 to 1.98 Å", "spin_on_each_atom": {"HSE06": -0.007, "DD-PBE0": -0.007, "r²SCAN": -0.007, "PBEsol": -0.005}, "spin_in_its_sphere_in_HSE06": {"s": -0.002, "p": -0.004, "d": -0.002}, "isotropic_a_MHz": {"HSE06": -13.8, "DD-PBE0": -13.7, "r²SCAN": -13.0, "PBEsol": -10.5}, "axial_b_MHz": {"HSE06": 1.01, "DD-PBE0": 1.02, "r²SCAN": 0.56, "PBEsol": 0.4}, "principal_values_in_HSE06_MHz": [-14.9, -14.7, -11.8], "axis_of_b_in_HSE06": "0.71 0.71 -0.04", "quadrupole_coupling_eQVzz/h_MHz": {"HSE06": -4.29, "DD-PBE0": -4.29, "r²SCAN": -3.58, "PBEsol": -3.5}, "η_in_HSE06": 0.65}, {"nucleus": "¹⁷O", "count": 1, "role": "the one with the most spin in HSE06", "place_Å": "0.23 0.23 -0.81", "neighbours": "1 Ge at 1.95 Å, 1 Al at 1.98 Å and 1 Ga at 2.05 Å", "spin_on_each_atom": {"HSE06": 0.826, "DD-PBE0": 0.828, "r²SCAN": 0.582, "PBEsol": 0.41}, "spin_in_its_sphere_in_HSE06": {"s": 0.013, "p": 0.67}, "isotropic_a_MHz": {"HSE06": -54.1, "DD-PBE0": -53.5, "r²SCAN": -70.6, "PBEsol": -17.2}, "core's_part_of_a_in_HSE06_MHz": 107, "axial_b_MHz": {"HSE06": -125, "DD-PBE0": -126, "r²SCAN": -89.2, "PBEsol": -60.9}, "principal_values_in_HSE06_MHz": [-305, 72.5, 70.2], "axis_of_b_in_HSE06": "0.71 -0.71 0.00", "quadrupole_coupling_eQVzz/h_MHz": {"HSE06": -12.1, "DD-PBE0": -12.2, "r²SCAN": -6.53, "PBEsol": -2.29}, "η_in_HSE06": 0.3}, {"nucleus": "¹⁷O", "count": 2, "place_Å": "-1.94 -0.23 -2.17", "from_the_nearest_atom_with_the_most_spin_Å": 2.6, "neighbours": "2 Ge at 1.86 to 1.88 Å and 1 Al at 1.88 Å", "spin_on_each_atom": {"HSE06": 0.029, "DD-PBE0": 0.029, "r²SCAN": 0.046, "PBEsol": 0.047}, "spin_in_its_sphere_in_HSE06": {"s": 0.001, "p": 0.027}, "isotropic_a_MHz": {"HSE06": -4.23, "DD-PBE0": -4.22, "r²SCAN": -6.17, "PBEsol": -2.68}, "core's_part_of_a_in_HSE06_MHz": 4.45, "axial_b_MHz": {"HSE06": -5.62, "DD-PBE0": -5.58, "r²SCAN": -8.19, "PBEsol": -7.78}, "principal_values_in_HSE06_MHz": [-15.5, 1.45, 1.34], "axis_of_b_in_HSE06": "0.80 0.46 0.40", "quadrupole_coupling_eQVzz/h_MHz": {"HSE06": 6.26, "DD-PBE0": 6.25, "r²SCAN": 5.74, "PBEsol": 5.74}, "η_in_HSE06": 0.76}, {"nucleus": "¹⁷O", "count": 2, "place_Å": "-0.23 2.45 -2.16", "from_the_nearest_atom_with_the_most_spin_Å": 2.64, "neighbours": "3 Ge at 1.89 to 1.90 Å", "spin_on_each_atom": {"HSE06": 0.024, "DD-PBE0": 0.024, "r²SCAN": 0.03, "PBEsol": 0.03}, "spin_in_its_sphere_in_HSE06": {"s": 0.001, "p": 0.022}, "isotropic_a_MHz": {"HSE06": -3.74, "DD-PBE0": -3.74, "r²SCAN": -4.04, "PBEsol": -1.61}, "core's_part_of_a_in_HSE06_MHz": 3.65, "axial_b_MHz": {"HSE06": -4.81, "DD-PBE0": -4.79, "r²SCAN": -5.72, "PBEsol": -5.3}, "principal_values_in_HSE06_MHz": [-13.4, 1.22, 0.92], "axis_of_b_in_HSE06": "0.14 0.91 -0.38", "quadrupole_coupling_eQVzz/h_MHz": {"HSE06": 7.74, "DD-PBE0": 7.74, "r²SCAN": 7.31, "PBEsol": 7.2}, "η_in_HSE06": 0.15}, {"nucleus": "¹⁷O", "count": 2, "place_Å": "-0.22 -1.93 0.69", "from_the_nearest_atom_with_the_most_spin_Å": 2.67, "neighbours": "2 Ge at 1.86 to 1.87 Å and 1 Al at 1.88 Å", "spin_on_each_atom": {"HSE06": 0.021, "DD-PBE0": 0.021, "r²SCAN": 0.037, "PBEsol": 0.038}, "spin_in_its_sphere_in_HSE06": {"s": 0.001, "p": 0.02}, "isotropic_a_MHz": {"HSE06": -2.95, "DD-PBE0": -2.93, "r²SCAN": -4.86, "PBEsol": -2.17}, "core's_part_of_a_in_HSE06_MHz": 3.27, "axial_b_MHz": {"HSE06": -4.22, "DD-PBE0": -4.18, "r²SCAN": -6.57, "PBEsol": -6.42}, "principal_values_in_HSE06_MHz": [-11.4, 1.31, 1.23], "axis_of_b_in_HSE06": "0.45 0.79 -0.41", "quadrupole_coupling_eQVzz/h_MHz": {"HSE06": 6.36, "DD-PBE0": 6.35, "r²SCAN": 5.85, "PBEsol": 5.82}, "η_in_HSE06": 0.71}, {"nucleus": "⁷³Ge", "count": 1, "place_Å": "1.18 1.18 -2.22", "from_the_nearest_atom_with_the_most_spin_Å": 1.95, "neighbours": "6 O at 1.83 to 1.95 Å", "spin_on_each_atom": {"HSE06": -0.008, "DD-PBE0": -0.008, "r²SCAN": -0.008, "PBEsol": -0.005}, "spin_in_its_sphere_in_HSE06": {"s": -0.003, "p": -0.007, "d": -0.002}, "isotropic_a_MHz": {"HSE06": 8.49, "DD-PBE0": 8.37, "r²SCAN": 8.83, "PBEsol": 7.73}, "axial_b_MHz": {"HSE06": 0.3, "DD-PBE0": 0.3, "r²SCAN": 0.28, "PBEsol": 0.17}, "principal_values_in_HSE06_MHz": [9.09, 8.39, 8.0], "axis_of_b_in_HSE06": "-0.56 -0.56 0.61", "quadrupole_coupling_eQVzz/h_MHz": {"HSE06": 22.9, "DD-PBE0": 22.9, "r²SCAN": 19.1, "PBEsol": 17.5}, "η_in_HSE06": 0.24}, {"nucleus": "⁷³Ge", "count": 1, "place_Å": "-1.08 -1.08 -3.58", "from_the_nearest_atom_with_the_most_spin_Å": 3.32, "neighbours": "6 O at 1.86 to 1.93 Å", "spin_on_each_atom": {"HSE06": -0.001, "DD-PBE0": -0.001, "r²SCAN": -0.002, "PBEsol": -0.001}, "spin_in_its_sphere_in_HSE06": {"p": -0.001}, "isotropic_a_MHz": {"HSE06": 1.33, "DD-PBE0": 1.31, "r²SCAN": 2.16, "PBEsol": 1.96}, "axial_b_MHz": {"HSE06": -0.06, "DD-PBE0": -0.06, "r²SCAN": -0.04, "PBEsol": -0.03}, "principal_values_in_HSE06_MHz": [1.39, 1.39, 1.22], "axis_of_b_in_HSE06": "0.42 0.42 0.80", "quadrupole_coupling_eQVzz/h_MHz": {"HSE06": -22.9, "DD-PBE0": -23.0, "r²SCAN": -21.3, "PBEsol": -20.7}, "η_in_HSE06": 0.69}], "agreement_between_methods": {"about": "Each is against HSE06. The overlap is 1 − Σ|s − s′|/Σ(|s| + |s′|) over all atoms, and is 1 where their spins are the same. The counts and the mean are over the shells above that have a principal value of 5 MHz or more in HSE06, and the mean is of the changes' sizes, in the principal value whose axis lies nearest to that of HSE06's largest. DD-PBE0 has nearly HSE06's share of exact exchange in this host, so their agreement is little test.", "DD-PBE0": {"overlap_of_the_atoms'_spins": 1.0, "shells_with_the_same_sign_of_a": "7 of 7", "same_strongest_shell": true, "mean_change_in_the_largest_principal_value_percent": 1}, "r²SCAN": {"overlap_of_the_atoms'_spins": 0.76, "shells_with_the_same_sign_of_a": "7 of 7", "same_strongest_shell": true, "mean_change_in_the_largest_principal_value_percent": 22}, "PBEsol": {"overlap_of_the_atoms'_spins": 0.6, "shells_with_the_same_sign_of_a": "7 of 7", "same_strongest_shell": true, "mean_change_in_the_largest_principal_value_percent": 22}}, "host_crystal": {"space_group": "P4_2/mnm", "primitive_cell_Å": ["0.0000 0.0000 2.8701", "4.4116 0.0000 0.0000", "0.0000 4.4116 0.0000"], "supercell_matrix": [[3, 0, 2], [-3, 2, 0], [-3, 0, 2]], "nearest_image_Å": 12.3}, "run_times": ["a rough start in PBEsol or PBEsol+U, an HSE06 relaxation, and the couplings in HSE06 and then in the three other methods, in VASP (144 atoms): 4,904 s on 16 vCPUs (AMD EPYC)."]}